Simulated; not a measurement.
{"formula": "YPt4Ga", "space_group": "Cmcm", "property": "orbital make-up of the electronic states", "method": {"name": "r²SCAN, with Löwdin's projections of the states", "program": "our DFT code", "known_error": "In our tests on 61 crystals, our DFT code and VASP agreed within 0.05 eV on a centre and 1 point on a share nine times in ten, but another choice of orbitals often changes a share by 10 to 60% of itself, and typically moves a centre by 0.1 eV, or by 0.3 for an early metal's d and 0.7 for a metal's p."}, "notes": ["Our DFT code projects the states on free atoms' orbitals, made orthogonal by Löwdin's method, and our own script averages over energy, so counts and shares are approximate.", "A shell's centre is the mean energy of the middle 80% of its filled states, over all its element's atoms, and its marks are the means around their 10% and 90% points. Its count includes its share of the bonds, so a formally empty shell has one too.", "Energies are from the Fermi level, and states are counted down to −12 eV, or −17 for Y 4d, Ga 4s and Ga 4p. A shell may have gaps between its marks, so its centre is a mean and needn't be a level. Weight in a distant band can pull a mark far out, and the centre too.", "Densities of states are of both spins, and are converged to about 5%, except beside narrow peaks and in dips. Those at the Fermi level are averaged over about 0.1 eV, so beside a steep edge they take in its tail.", "The rest of the states lies in shells that aren't named, such as most elements' outer s, or in no orbital, as between the atoms. Most metals' empty p shells aren't projected on, so their neighbours' counts and shares take in part of that weight.", "The d shell of Y is wide enough to take in part of the neighbours' states, so its weight in the filled states and at the Fermi level can be too high.", "These states are calculated without spin–orbit coupling, which would split Pt 5d."], "values": {"filled_shells": {"Y 4d": {"electrons_per_atom": 2.0, "centre_eV": -3.24, "lower_mark_eV": -6.0, "upper_mark_eV": -0.7}, "Pt 5d": {"electrons_per_atom": 9.0, "centre_eV": -3.3, "lower_mark_eV": -5.4, "upper_mark_eV": -1.3}, "Ga 4s": {"electrons_per_atom": 1.2, "centre_eV": -7.52, "lower_mark_eV": -9.8, "upper_mark_eV": -1.5}, "Ga 4p": {"electrons_per_atom": 2.2, "centre_eV": -4.46, "lower_mark_eV": -7.1, "upper_mark_eV": -1.0}}, "states_at_the_fermi_level_per_eV_per_atom": 0.39, "mean_states_per_eV_per_atom_in_ranges_from_the_fermi_level": {"−1.5 to 0 eV": 0.69, "−0.3 to 0 eV": 0.51, "0 to 0.3 eV": 0.3, "0 to 1.5 eV": 0.37}, "shares_at_the_fermi_level_percent": {"Pt 5d": 56, "Y 4d": 13, "Ga 4p": 11, "Ga 4s": 3, "the rest": 16}, "states_at_the_fermi_level_per_eV_per_atom_of_its_element": {"Y 4d": 0.31, "Pt 5d": 0.33, "Ga 4s": 0.081, "Ga 4p": 0.27}}, "structure": {"cell": {"a": 3.895, "b": 15.788, "c": 6.71}, "sites": [["Y", "4c", 0, 0.3989, 0.25], ["Pt", "4a", 0, 0, 0], ["Pt", "4c", 0, 0.5763, 0.25], ["Pt", "8f", 0, 0.1753, 0.0444], ["Ga", "4c", 0, 0.7362, 0.25]], "relaxed_in": "r²SCAN", "starting_structure": "a calculated one from the Alexandria database"}, "ground_state": {"method": "r²SCAN", "program": "our DFT code", "energy_above_hull_meV_per_atom": 64, "magnetic_order": "none"}, "notes_on_the_results": {"notes": ["Within 1.5 eV of the Fermi level the density of states, per eV and atom and averaged over about 0.1 eV, is highest (1.15) at the lower end of that range. Within 1.5 eV of the Fermi level it is lowest (0.24) at +0.35 eV."]}, "run_times": {"this_property": ["Our DFT code, r²SCAN single point with density of states (12 atoms, 486 k-points, 2,890-point k-mesh for the density of states): 79 s on 16 vCPUs (AMD EPYC)."]}}